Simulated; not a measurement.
{"reaction": "[Mg(H₂O)₆]²⁺ + Br⁻ ⇌ [MgBr(H₂O)₅]⁺ + H₂O", "what": "Binding of Br⁻, to give Mg(II) with 1 × bromide, at a net charge of +1", "ligand": {"name": "bromide", "as_a_neutral_molecule": "HBr", "SMILES_without_its_movable_protons,_and_with_its_donors_numbered": "[Br-:1]"}, "about": "An equilibrium in water at 25 °C and infinite dilution, of the sort that decides what wet etches, cleans and polishes dissolve and keep in solution. A complex here has one central atom, and is given in its lowest form found, with whatever number of bound waters that has. Ions and ligands are crossed to fill series, so many of these species would really precipitate, polymerise or react further, or form too slowly to be seen, and none of that is considered.", "series": ["Binding of Br⁻, to give M(II) with 1 × bromide, at a net charge of +1", "Binding of L, with a charge of −1, to give Mg(II) with 1 × L, at a net charge of +1", "Binding of Br⁻, to give Mg(II) with n × bromide, at a net charge of +2 − n"], "method": {"solvent": "There are two models of the water, both inside a continuum. The fuller one gives each solute 12 explicit outer waters, beyond any that are bound to its centre. The other has no outer waters. The continuum has no hydrogen bonds, and hydrates small or highly charged ions too weakly, so without outer waters a reaction that neutralises charge is often too favourable by many powers of ten.", "structures": "The learned potential OrbMol-v2, with a cheap continuum and corrections from DFT, searched the number of bound waters, the donors, the protons' places, the shape and the conformation. The lowest forms were then relaxed in B3LYP-D4 by PySCF, in C-PCM water with SMD's radii, with def2-SVP on H to F, def2-TZVP on heavier atoms (less the main groups' f functions), and diffuse functions on N, chalcogens and halogens. They were ranked by their free energy in ωB97M-V, the main method, less 8 kJ/mol for each bound water, which is our estimate of its gain from outer waters. The lowest was given outer waters, as were any close second and any likely form with one or two more bound waters, which may last only among outer ones. The lowest of those was then taken, by that method and the potential's vibrations, or by DFT's own where those were in doubt. It's used in every method. The model with no outer waters uses the form from which that cluster was begun, which needn't be its own lowest. Except under its clusters, a species is described below as it is with no outer waters.", "outer_waters": "The learned potential searched about 250 arrangements of the outer waters on that form, and B3LYP-D4 relaxed the whole of the likeliest cluster in which the solute keeps its protons and ligands. Its vibrations are from one-sided differences of DFT's forces, less the potential's estimate of their anharmonic error. A solute X has the chemical potential of X(H₂O)₁₂, less that of (H₂O)₁₂ at a twelfth of the liquid's concentration. One minimum so stands for the liquid's many arrangements. Bound waters may come off as it relaxes, which leaves more than 12 outer ones, and those further ones are subtracted at water's own chemical potential. The solute's conformation isn't searched again among the waters, so it may keep an inner hydrogen bond that they would really open. A free ligand, or an ion with only water's ligands, usually has the mean of two or three independent searches. Any CCSD(T) value with outer waters is ωB97M-V's, plus what CCSD(T) changes in the reaction without them, in which each proton is for this counted as H₃O⁺ less H₂O. There is none if a species has another form among the waters.", "free_energies": "All methods share the terms for nuclear motion: a rigid rotor with B3LYP-D4's unscaled harmonic vibrations, from differences of its forces, with Grimme's free-rotor entropy for modes under about 100 cm⁻¹. Small imaginary wavenumbers, which waters' nearly free turns often give, count as real. The terms include the spin's multiplicity and the symmetry number, which for a complex and its clusters is that of its donors on the nearest ideal polyhedron, halved if it's chiral and its ligand isn't. A linear complex has the whole molecule's, if that is larger. Other forms, conformers and orbital degeneracy aren't counted. Solutes are at 1 mol/L, and water is the pure liquid.", "energies": "Final energies are single points by PySCF, in the def2-TZVPD basis with density fitting, in SMD's continuum of water at 25 °C, with SMD18's radii for Br and I and at least 2 Å for each metal. Elements past Kr have def2's scalar-relativistic core potentials, and there is no other relativity, no spin–orbit coupling and no counterpoise correction. The second continuum is C-PCM, with 1.2 times the van der Waals radii (1.32 Å for H, and at least 2.4 Å for metals) and no surface tensions. The values in a vacuum are on the same structures. There most ions with two or more negative charges don't bind their last electrons, which only the basis holds in.", "water": "With outer waters, a water molecule's chemical potential is the step from (H₂O)₁₂ to (H₂O)₁₃, by the means of about 16 searches of each. Without them, it's that of one molecule in the continuum, at 55.34 mol/L.", "properties": "Charges, spins and Wiberg's bond orders are of ωB97M-V's orbitals in SMD, in intrinsic atomic orbitals that are built on the free atoms' Hartree–Fock orbitals. The frontier levels are that calculation's too, where the lowest empty one is often a diffuse state, and the dipole is about the centre of mass.", "tests": "Of 464 species that were searched again with twice the starts, 13 came out over 14 kJ/mol lower with outer waters, which is 2.5 powers of ten in a constant, and 13 as much higher. The largest fall was 25 kJ/mol. Of 925 searches of outer waters on ions that had several, 1 ended over 25 kJ/mol above their middle one, or the lower of two. Such a stray is left out, but wouldn't be noticed in a complex with a ligand, which nearly always has only one. In 189 reactions with no outer waters, ωB97M-V/def2-QZVPPD was 2.9 kJ/mol from the main method on average (4.2% of their free energies' mean size). In 189 reactions with no outer waters, ωB97M-V by Psi4 was 0.9 kJ/mol from the main method on average (1.3% of their free energies' mean size).", "runs": "The runs below include those on rival forms, whose warnings needn't apply to the forms that are used."}, "results": [{"model": "with 12 outer waters", "equation": "[Mg(H₂O)₆]²⁺ + Br⁻ ⇌ [MgBr(H₂O)₅]⁺ + H₂O", "known_error": "Against 553 binding constants that were measured, or follow from measured constants, ωB97M-V's values with 12 outer waters were 2.5 powers of ten off on average (50% of their mean size), with a mean error of +1.8. The other methods' average misses were: PBE0-D3(BJ) 3.3, r²SCAN-D4 2.9, CCSD(T) 2.5 (on 131). Between like-charged cases that differ only in the ion or the ligand, the 2741 changes were off by 67% of their measured mean size, and 92% of the 1754 of a power of ten or more had the right sign. Within one oxidation state, the 2708 changes were off by 67% of their measured mean size, and 92% of the 1736 of a power of ten or more had the right sign. The check of ωB97M-V, whose marks were 2 powers of ten, 50% and 85%, was missed. For the 270 with a ligand that we class, like this one, as binding by one donor, the mean error was +0.3, with a standard deviation of 1.9. For the 137 with this case's charges, the mean error was +1.3, with a standard deviation of 2.0. For the 8 with this ion, the mean error was +4.2, with a standard deviation of 4.9. For the 9 with this ligand, the mean error was −0.7, with a standard deviation of 1.3.", "scatter": "Independent searches of one solute's outer waters scatter by about 6 kJ/mol, which here is a standard deviation of about 1.3 in the value.", "log₁₀ K of binding": {"ωB97M-V": -2.6, "PBE0-D3(BJ)": -2.6, "r²SCAN-D4": -3.5}, "agreement": "The 3 methods agree in sign, and span 0.9, or 35% of ωB97M-V's value. They share the structures and the model of the water, whose errors aren't in that spread."}, {"model": "with no outer waters", "equation": "[Mg(H₂O)₆]²⁺ + Br⁻ ⇌ [MgBr(H₂O)₅]⁺ + H₂O", "known_error": "Against 553 binding constants that were measured, or follow from measured constants, ωB97M-V's values with no outer waters were 9.3 powers of ten off on average (185% of their mean size), with a mean error of +9.3. The other methods' average misses were: PBE0-D3(BJ) 10.0, r²SCAN-D4 10.1, LC-ωPBE-D3(BJ) 10.4, CCSD(T) 9.1 (on 188). Between like-charged cases that differ only in the ion or the ligand, the 2741 changes were off by 121% of their measured mean size, and 93% of the 1754 of a power of ten or more had the right sign. Within one oxidation state, the 2708 changes were off by 120% of their measured mean size, and 93% of the 1736 of a power of ten or more had the right sign. The check of ωB97M-V, whose marks were 2 powers of ten, 50% and 85%, was missed. For the 270 with a ligand that we class, like this one, as binding by one donor, the mean error was +6.9, with a standard deviation of 5.1. For the 137 with this case's charges, the mean error was +7.7, with a standard deviation of 4.2. For the 8 with this ion, the mean error was +10.5, with a standard deviation of 6.7. For the 9 with this ligand, the mean error was +8.0, with a standard deviation of 1.6.", "log₁₀ K of binding": {"ωB97M-V": 2.5, "PBE0-D3(BJ)": 2.9, "r²SCAN-D4": 2.5, "LC-ωPBE-D3(BJ)": 3.3}, "agreement": "The 4 methods agree in sign, and span 0.8, or 32% of ωB97M-V's value. They share the structures and the model of the water, whose errors aren't in that spread.", "in_another_continuum": {"ωB97M-V in C-PCM": 1.7}}], "free_energy's_parts_kJ_per_mol": {"ωB97M-V energy in a vacuum": -749.6, "ωB97M-V SMD solvation": 740.6, "B3LYP-D4 nuclear motion, with spin and symmetry": -5.5, "total with no outer waters": -14.5, "ωB97M-V change to the model with outer waters": 29.5, "total with 12 outer waters": 15.0}, "species": [{"species": "[Mg(H₂O)₆]²⁺", "spin": "singlet", "coordination_number": 6, "shape": "octahedral", "bonds_to_the_centre": [{"donor": "H₂O", "B3LYP-D4_lengths_Å": [2.085, 2.085, 2.086, 2.086, 2.086, 2.086], "ωB97M-V_bond_orders": [0.09, 0.09, 0.09, 0.09, 0.09, 0.09]}], "ωB97M-V_charges_e": {"Mg": 1.67, "H₂O, on average": 0.06}, "most_positive_proton": {"on": "O", "ωB97M-V_charge_e": 0.436, "B3LYP-D4_bond_length_Å": 0.97}, "ωB97M-V_levels_eV": {"highest filled": -12.231, "lowest empty": 0.372}, "ωB97M-V_dipole_D": 0.16, "ωB97M-V_SMD_solvation_energy_kJ_per_mol": -878.1, "B3LYP-D4_zero_point_energy_kJ_per_mol": 380.1, "B3LYP-D4_symmetric_stretch_of_the_bonds_to_the_centre_cm⁻¹": 332, "symmetry_number": 24, "searched": {"relaxations by the learned potential": 264, "constitutions ranked by DFT": 9, "forms that DFT began to relax": 6}, "other_forms": [{"form": "[Mg(H₂O)₅]²⁺", "spin": "singlet", "shape": "trigonal bipyramidal", "donors": {"H₂O": 5}, "free_energy_above_it_with_no_outer_waters_kJ_per_mol": {"ωB97M-V": 18.7, "PBE0-D3(BJ)": 16.6, "r²SCAN-D4": 20.1, "LC-ωPBE-D3(BJ)": 15.7}}], "its_clusters_with_outer_waters": [{"hydrogen_bonds_given_to_the_outer_waters": 10, "hydrogen_bonds_taken_from_them": 3, "ωB97M-V_charge_on_them_e": 0.54, "B3LYP-D4_bonds_to_the_centre_Å": {"H₂O": [2.044, 2.091, 2.097, 2.108, 2.116, 2.134]}, "ωB97M-V_chemical_potential_less_that_with_no_outer_waters_kJ_per_mol": -10.9}, {"hydrogen_bonds_given_to_the_outer_waters": 11, "hydrogen_bonds_taken_from_them": 4, "ωB97M-V_charge_on_them_e": 0.52, "B3LYP-D4_bonds_to_the_centre_Å": {"H₂O": [2.077, 2.101, 2.101, 2.102, 2.118, 2.119]}, "ωB97M-V_chemical_potential_less_that_with_no_outer_waters_kJ_per_mol": -5.4}, {"hydrogen_bonds_given_to_the_outer_waters": 11, "hydrogen_bonds_taken_from_them": 4, "ωB97M-V_charge_on_them_e": 0.55, "B3LYP-D4_bonds_to_the_centre_Å": {"H₂O": [2.08, 2.086, 2.103, 2.107, 2.119, 2.124]}, "ωB97M-V_chemical_potential_less_that_with_no_outer_waters_kJ_per_mol": -5.2}]}, {"species": "Br⁻", "spin": "singlet", "ωB97M-V_most_negative_donor's_charge_e": -1.0, "ωB97M-V_levels_eV": {"highest filled": -8.432, "lowest empty": 1.622}, "ωB97M-V_dipole_D": 0.0, "ωB97M-V_SMD_solvation_energy_kJ_per_mol": -253.0, "B3LYP-D4_zero_point_energy_kJ_per_mol": 0.0, "symmetry_number": 1, "its_clusters_with_outer_waters": [{"hydrogen_bonds_given_to_the_outer_waters": 0, "hydrogen_bonds_taken_from_them": 4, "ωB97M-V_charge_on_them_e": -0.25, "ωB97M-V_chemical_potential_less_that_with_no_outer_waters_kJ_per_mol": -22.8}, {"hydrogen_bonds_given_to_the_outer_waters": 0, "hydrogen_bonds_taken_from_them": 5, "ωB97M-V_charge_on_them_e": -0.27, "ωB97M-V_chemical_potential_less_that_with_no_outer_waters_kJ_per_mol": -19.4}, {"hydrogen_bonds_given_to_the_outer_waters": 0, "hydrogen_bonds_taken_from_them": 4, "ωB97M-V_charge_on_them_e": -0.24, "ωB97M-V_chemical_potential_less_that_with_no_outer_waters_kJ_per_mol": -23.0}]}, {"species": "[MgBr(H₂O)₅]⁺", "spin": "singlet", "coordination_number": 6, "shape": "octahedral", "opposite_each_other": ["Br and H₂O", "H₂O and H₂O", "H₂O and H₂O"], "bonds_to_the_centre": [{"donor": "Br", "B3LYP-D4_lengths_Å": [2.629], "ωB97M-V_bond_orders": [0.17]}, {"donor": "H₂O", "B3LYP-D4_lengths_Å": [2.095, 2.097, 2.098, 2.099, 2.105], "ωB97M-V_bond_orders": [0.09, 0.08, 0.09, 0.09, 0.09]}], "ωB97M-V_charges_e": {"Mg": 1.62, "Br": -0.87, "H₂O, on average": 0.05}, "most_positive_proton": {"on": "O", "ωB97M-V_charge_e": 0.435, "B3LYP-D4_bond_length_Å": 0.97}, "ωB97M-V_levels_eV": {"highest filled": -9.275, "lowest empty": 0.391}, "ωB97M-V_dipole_D": 15.73, "ωB97M-V_SMD_solvation_energy_kJ_per_mol": -359.8, "B3LYP-D4_zero_point_energy_kJ_per_mol": 319.3, "symmetry_number": 4, "searched": {"relaxations by the learned potential": 132, "constitutions ranked by DFT": 5, "forms that DFT began to relax": 6}, "other_forms": [{"form": "[MgBr(H₂O)₄]⁺", "spin": "singlet", "shape": "trigonal bipyramidal", "donors": {"Br": 1, "H₂O": 4}, "free_energy_above_it_with_no_outer_waters_kJ_per_mol": {"ωB97M-V": 14.3, "PBE0-D3(BJ)": 11.7, "r²SCAN-D4": 15.1, "LC-ωPBE-D3(BJ)": 11.1}}], "B3LYP-D4_harmonic_wavenumbers_cm⁻¹": "27 63 66 76 84 94 113 124 128 133 142 148 163 168 174 247 271 294 297 321 339 349 363 398 404 487 506 507 511 546 1573 1574 1579 1580 1582 3752 3756 3759 3762 3763 3825 3829 3833 3835 3837", "B3LYP-D4_atoms_Å": "Mg 0.000 0.000 0.000; Br 0.801 -1.273 2.157; O -1.371 1.277 0.939; O -1.581 -1.361 -0.233; O 1.280 -1.174 -1.189; O 1.427 1.512 0.280; O -0.519 0.927 -1.807; H -1.031 1.919 1.581; H -2.154 0.882 1.355; H -1.851 -1.625 -1.127; H -1.534 -2.185 0.280; H 1.869 -0.736 -1.824; H 1.840 -1.807 -0.710; H 1.742 2.007 -0.493; H 2.217 1.318 0.809; H -0.471 0.429 -2.639; H -1.347 1.432 -1.852", "its_clusters_with_outer_waters": [{"hydrogen_bonds_given_to_the_outer_waters": 10, "hydrogen_bonds_taken_from_them": 7, "ωB97M-V_charge_on_them_e": 0.35, "B3LYP-D4_bonds_to_the_centre_Å": {"Br": [2.807], "H₂O": [2.068, 2.1, 2.103, 2.105, 2.126]}, "ωB97M-V_chemical_potential_less_that_with_no_outer_waters_kJ_per_mol": -8.5}], "the_first_cluster's_B3LYP-D4_atoms_Å": "Mg 0.000 0.000 0.000; Br 1.086 -1.654 1.991; O -1.514 0.742 1.256; O -1.322 -1.521 -0.464; O 1.404 -0.713 -1.389; O 1.316 1.518 0.627; O -0.683 1.264 -1.567; H -1.208 1.492 1.825; H -1.863 0.054 1.879; H -2.136 -1.307 -0.978; H -0.982 -2.354 -0.869; H 0.962 -0.711 -2.279; H 1.764 -1.619 -1.256; H 1.441 2.213 -0.063; H 2.223 1.216 0.888; H -0.563 0.815 -2.443; H -1.635 1.495 -1.481; O 3.114 1.258 -2.538; H 2.602 2.051 -2.273; H 2.663 0.533 -2.056; O -0.202 2.686 2.635; H 0.493 2.433 1.986; H -0.419 3.608 2.431; O -2.138 -1.271 2.980; H -1.250 -1.661 2.856; H -2.749 -1.928 2.610; O 1.290 3.169 -1.548; H 1.085 4.116 -1.553; H 0.441 2.693 -1.697; O -3.277 1.516 -0.725; H -2.834 1.317 0.133; H -3.843 2.288 -0.579; O -0.391 -3.766 -1.762; H 0.548 -3.746 -1.468; H -0.743 -4.619 -1.466; O 3.663 0.431 1.455; H 3.182 -0.379 1.720; H 4.216 0.154 0.708; O 2.204 0.593 -5.077; H 2.585 0.898 -4.215; H 2.097 1.397 -5.606; O 2.111 -3.279 -0.723; H 2.981 -3.700 -0.800; H 1.978 -3.095 0.230; O 0.027 -0.256 -3.646; H 0.673 -0.033 -4.355; H -0.560 -1.001 -3.920; O -3.531 -0.894 -2.000; H -4.344 -1.354 -1.743; H -3.606 0.012 -1.616; O -1.765 -2.309 -3.789; H -2.417 -1.827 -3.242; H -1.287 -2.878 -3.149"}], "run_times": ["a search by a learned potential (OrbMol-v2, with a cheap continuum), with single points by B3LYP-D4 in C-PCM water in PySCF, 2 runs (3 to 22 atoms): 18 to 225 s each on 8 vCPUs (AMD EPYC).", "relaxation of the likeliest forms by B3LYP-D4 in C-PCM water, in PySCF, 3 runs (16 to 20 atoms): 117 to 404 s each on 8 vCPUs (AMD EPYC).", "a search by a learned potential (OrbMol-v2, with a cheap continuum), with single points and forces by B3LYP-D4 in C-PCM water in PySCF, 2 runs (20 to 22 atoms): 144 to 211 s each on 8 vCPUs (Intel Xeon).", "relaxation of the likeliest forms by B3LYP-D4 in C-PCM water, in PySCF (3 atoms): 17 s on 4 vCPUs (AMD EPYC).", "vibrations by B3LYP-D4 in C-PCM water, in PySCF (3 atoms): 5 s on 4 vCPUs (AMD EPYC).", "def2-TZVPD single points in PySCF, in four functionals in SMD water, and in ωB97M-V also in C-PCM and a vacuum, 9 runs (1 to 19 atoms): 11 to 306 s each on 4 vCPUs (AMD EPYC).", "vibrations by B3LYP-D4 in C-PCM water, in PySCF, 4 runs (14 to 19 atoms): 158 to 319 s each on 16 vCPUs (AMD EPYC, Intel Xeon).", "a search of outer waters by a learned potential (OrbMol-v2, with a cheap continuum), 7 runs (37 to 55 atoms): 426 to 1,400 s each on 32 vCPUs (AMD EPYC).", "relaxation with outer waters by B3LYP-D4 in C-PCM water, in PySCF, 7 runs (37 to 55 atoms): 309 to 697 s each on 16 vCPUs (AMD EPYC).", "vibrations with outer waters by B3LYP-D4 in C-PCM water, in PySCF, 11 runs (37 to 55 atoms): 790 to 2,298 s each on 32 vCPUs (AMD EPYC, Intel Xeon).", "def2-TZVPD single points in PySCF, in three functionals in SMD water, 4 runs (53 to 55 atoms): 853 to 1,272 s each on 16 vCPUs (AMD EPYC, Intel Xeon).", "single point by B3LYP-D4 in C-PCM water, in PySCF (1 atoms): 13 s on 4 vCPUs (AMD EPYC).", "def2-TZVPD single points in PySCF, in three functionals in SMD water, 3 runs (37 atoms): 606 to 923 s each on 8 vCPUs (AMD EPYC)."]}